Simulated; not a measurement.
{"formula": "Ba3ZrSn2O9", "space_group": "P-3m1", "property": "lattice thermal conductivity", "of": {"temperature_K": 600}, "method": {"name": "the phonons' Boltzmann equation with three-phonon, four-phonon and isotope scattering, and wave-like tunnelling between branches, on forces from r²SCAN", "program": "The DFT code, phono3py 4.13 and FourPhonon 1.3, with our own scripts for the force constants", "known_error": "In our test of r²SCAN near 300 K on 7 crystals with such strongly damped phonons, it was typically a factor of 1.4 from the measured value, and mostly too low."}, "notes": ["The crystal is taken as perfectly ordered, and any mixing of its elements on one kind of site, as in a solid solution, would usually lower the conductivity, and greatly if their masses differ widely.", "The conductivity is a mean over directions, for the perfect lattice as it is at 0 K, whether or not that survives to this temperature.", "The force constants were fitted to the forces in 84 randomly displaced supercells, with Born charges found by perturbation theory with r²SCAN.", "The strongest bonds set the cubic forces' share, which says little of a loosely held atom.", "The carriers' medians are weighted by the heat that each mode carries, and that of the free path needn't be the product of the other two. These medians follow whichever modes still carry the heat, so more scattering can raise them.", "Branches are counted from the lowest at each wavevector.", "The phonons' mesh has 567 wavevectors, and a listed mode's share of the heat is that of all its equivalent wavevectors together. The modes nearest Γ also stand for the longer waves that the mesh misses, so their shares, and those of the lowest frequencies, depend on the mesh. The four-phonon rates are sampled at random, so the lifetime and share of a mode that is scattered mostly that way can be far off.", "Tunnelling between branches is in the conductivity, and is left out of the shares of the heat and of the medians.", "An element's sites are numbered in the order in which the structure lists them.", "Wavevectors q are in the reciprocal axes of the conventional cell.", "The values leave out spin–orbit coupling.", "The remaining notes are on the crystal's structure and ground state.", "The gap in r²SCAN is typically 20 to 30% too narrow, by our tests."], "caution": "Some of these results are doubtful; see the notes after them.", "values": {"conductivity_W_per_m_K": 3.6, "conductivity_by_axis_W_per_m_K": {"a": 3.6, "b": 3.6, "c": 3.6}, "isotopically_pure_conductivity_W_per_m_K": 3.7, "conductivity_in_100_nm_grains_W_per_m_K": 3.0, "conductivity_by_axis_within_one_100_nm_grain_W_per_m_K": {"a": 3.0, "b": 3.0, "c": 3.0}, "frequency_below_which_heat_is_carried_in_100_nm_grains_cm-1": {"50%": 106, "90%": 298}, "percent_of_heat_by_the_lowest_three_branches_in_100_nm_grains": 46, "lattice_thermal_diffusivity_mm2_per_s": 1.3, "isochoric_heat_capacity_MJ_per_m3_K": 2.73, "heat_carriers": {"median_free_path_nm": 8.4, "median_speed_km_per_s": 3.1, "median_lifetime_ps": 3.5, "percent_of_heat_capacity_that_carries_half_the_heat": 1.1}, "frequency_below_which_heat_is_carried_cm-1": {"50%": 77, "90%": 277}, "percent_of_heat_by_frequency_cm-1": {"0 to 50": 31, "50 to 100": 28, "100 to 150": 12, "150 to 200": 11, "200 to 250": 6, "250 to 300": 5, "300 to 350": 5, "over 350": 3}, "percent_of_heat_by_branch": {"1": 17, "2": 18, "3": 23, "4": 1, "5": 1, "6": 1, "7 to 45": 41}, "modes_that_carry_the_most_heat": [{"branch": 3, "at": "q = (1/9, 0, 0)", "equivalent_wavevectors": 6, "frequency_cm-1": 47, "speed_km_per_s": 6.2, "lifetime_ps": 16, "percent_of_heat": 7.8}, {"branch": 3, "at": "q = (0, 0, 1/7)", "equivalent_wavevectors": 2, "frequency_cm-1": 43, "speed_km_per_s": 6.3, "lifetime_ps": 22, "percent_of_heat": 3.7}, {"branch": 2, "at": "q = (1/9, 0, 0)", "equivalent_wavevectors": 6, "frequency_cm-1": 27, "speed_km_per_s": 3.6, "lifetime_ps": 20, "percent_of_heat": 3.4}, {"branch": 1, "at": "q = (1/9, 0, 0)", "equivalent_wavevectors": 6, "frequency_cm-1": 27, "speed_km_per_s": 3.5, "lifetime_ps": 20, "percent_of_heat": 3.2}, {"branch": 3, "at": "q = (1/9, 0, 1/7)", "equivalent_wavevectors": 6, "frequency_cm-1": 62, "speed_km_per_s": 5.8, "lifetime_ps": 8.3, "percent_of_heat": 3.0}, {"branch": 3, "at": "q = (0, 1/9, 1/7)", "equivalent_wavevectors": 6, "frequency_cm-1": 62, "speed_km_per_s": 5.6, "lifetime_ps": 8.0, "percent_of_heat": 2.7}, {"branch": 2, "at": "q = (0, 1/9, 1/7)", "equivalent_wavevectors": 6, "frequency_cm-1": 36, "speed_km_per_s": 3.4, "lifetime_ps": 18, "percent_of_heat": 2.3}, {"branch": 1, "at": "q = (0, 1/9, 1/7)", "equivalent_wavevectors": 6, "frequency_cm-1": 36, "speed_km_per_s": 3.4, "lifetime_ps": 17, "percent_of_heat": 2.2}], "heat_capacity_weighted_anharmonic_linewidth_percent_of_frequency": 4.7, "cubic_forces_at_classical_thermal_displacements_percent_of_harmonic": 20, "four_phonon_percent_of_heat_carrying_phonons_scattering": 19, "tunnelling_percent_of_conductivity": 19}, "structure": {"cell": {"a": 5.875, "c": 7.197}, "sites": [["Ba", "1a", 0, 0, 0], ["Ba", "2d", "1/3", "2/3", 0.3302], ["Zr", "1b", 0, 0, 0.5], ["Sn", "2d", "1/3", "2/3", 0.8339], ["O", "3e", 0.5, 0, 0], ["O", "6i", 0.1677, 0.8323, 0.6683]], "relaxed_in": "r²SCAN", "starting_structure": "a calculated one from the Alexandria database"}, "ground_state": {"method": "r²SCAN", "program": "dft", "energy_above_hull_meV_per_atom": 0, "magnetic_order": "none"}, "notes_on_the_results": {"notes": ["The conductivity would be 22% higher without four-phonon scattering, and unchanged in the relaxation-time approximation.", "Our own correction for the longest sound waves, which phono3py's mesh samples poorly, gives 11% of the conductivity.", "The grains' walls are taken to scatter every phonon. The conductivity in grains includes 0.70 W/(m K) of tunnelling, which was calculated again with the walls' scattering added to the modes' widths. The values by axis within one grain include tunnelling.", "Tunnelling isn't calculated again for the mean values without four-phonon scattering and with one isotope of each element, but is held at 0.70 W/(m K).", "By the fitted force constants, the lowest optical mode at Γ is 100 cm⁻¹, moving the atoms mostly along c, with 94% of its kinetic energy on Ba (62% on Ba1 and 32% on Ba2); and the lowest mode of the waves that double the cell, at A, is 72 cm⁻¹, moving the atoms mostly perpendicular to c, with 75% of its kinetic energy on Ba (75% on Ba2) and 11% on Zr. A mode can be low because its atoms are heavy, so these shares needn't show which atom is held most loosely.", "At 600 K its phonons are strongly damped. Heat then also shifts their frequencies, which is left out, and can change the value by a third or more.", "A separate calculation of its harmonic spectrum, by frozen waves, found no imaginary mode at its own wavevectors."]}, "run_times": {"this_property": ["Drawing of randomly displaced supercells: 2 s on 4 vCPUs (AMD EPYC).", "r²SCAN single point, 66 runs: from 7 s (75 atoms, 4 k-points) to 17 s (75 atoms, 9 k-points) on 16 vCPUs (AMD EPYC), summing to 12 min.", "r²SCAN single point, 22 runs: from 14 s (45 atoms, 6 k-points) to 28 s (45 atoms, 2×2×2 k-mesh) on 4 vCPUs (AMD EPYC), summing to 7.4 min.", "r²SCAN DFPT permittivity and Born charges with their ground state (15 atoms, 4×4×4 k-mesh, further k-points of its own for the field's response): 15 s on 16 vCPUs (AMD EPYC).", "phono3py and FourPhonon, phonon Boltzmann transport with three-phonon scattering and randomly sampled four-phonon processes, after a fit of force constants to given forces (15 atoms, 567 three-phonon q-points): 4.5 min on 16 vCPUs (AMD EPYC).", "Together these used 4.9 vCPU-hours."]}}